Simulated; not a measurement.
{"formula": "C10H7Br3N2O", "space_group": "P-1", "property": "band gap under pressure", "method": {"name": "r²SCAN+rVV10, from cells of slightly less and more volume with the shape and atoms relaxed, at 0 K", "program": "dft", "known_error": "In our tests of r²SCAN on nine mostly stiff crystals without moments, the gap's dE/d ln V was on average 1.0 eV from the measured one and its dE/dP 7 meV per GPa, though a soft crystal's error per GPa can be many times that."}, "notes": ["Its molecules, chains or layers are only weakly bound to one another, so the modulus, and any slope per GPa, is rough.", "The remaining notes are on the crystal's structure and ground state.", "In a crystal of molecules, the gap in r²SCAN+rVV10 was typically 35 to 45% narrower than by G₀W₀ in our tests."], "structure": {"cell": {"a": 7.353, "b": 7.694, "c": 10.259, "alpha": 100.14, "beta": 92.89, "gamma": 95.28}, "sites": [["C", "2i", 0.0332, 0.1695, 0.3677], ["C", "2i", 0.0704, 0.5166, 0.2623], ["C", "2i", 0.1054, 0.1838, 0.2365], ["C", "2i", 0.1217, 0.3478, 0.1908], ["C", "2i", 0.2175, 0.0396, 0.0489], ["C", "2i", 0.2403, 0.197, 0.9958], ["C", "2i", 0.2683, 0.8818, 0.9741], ["C", "2i", 0.3148, 0.2002, 0.8734], ["C", "2i", 0.3379, 0.8873, 0.8532], ["C", "2i", 0.3635, 0.0449, 0.8018], ["H", "2i", 0.0098, 0.9685, 0.6295], ["H", "2i", 0.0201, 0.4994, 0.6598], ["H", "2i", 0.015, 0.5957, 0.1949], ["H", "2i", 0.074, 0.7465, 0.6025], ["H", "2i", 0.2519, 0.7615, 0.0151], ["H", "2i", 0.3352, 0.3249, 0.8385], ["H", "2i", 0.4235, 0.0434, 0.7075], ["O", "2i", 0.2096, 0.4952, 0.0254], ["N", "2i", 0.15, 0.034, 0.1686], ["N", "2i", 0.1895, 0.3523, 0.0702], ["Br", "2i", 0.2324, 0.2416, 0.5095], ["Br", "2i", 0.2882, 0.671, 0.3564], ["Br", "2i", 0.4051, 0.6764, 0.7499]], "relaxed_in": "r²SCAN+rVV10", "starting_structure": "a measured one from the Crystallography Open Database"}, "values": {"gap_slope_with_pressure_meV_per_GPa": -91.4, "gap_slope_with_log_volume_eV": 1.19, "least_direct_gap_slope_with_log_volume_eV": 1.11, "hydrostatic_bulk_modulus_GPa": 13.0}, "ground_state": {"method": "r²SCAN+rVV10", "program": "dft", "energy_above_hull_meV_per_atom": 366, "band_gap_eV": 2.46, "magnetic_order": "none"}, "notes_on_the_results": {"notes": ["With 2% less and more volume (steps of 0.02 in ln V), and the shape and atoms relaxed, the pressure changes by +0.28 and −0.24 GPa, which is a bulk modulus of 13.0 GPa. Each 1% of volume changes a by 0.50%, b by 0.23% and c by 0.27%, and the angles too.", "The r²SCAN+rVV10 gap changes by −24 meV when squeezed and by +23 meV when stretched, so dE/d ln V is 1.19 eV and dE/dP is −91.4 meV per GPa.", "The least direct gap changes by −23 meV when squeezed and by +22 meV when stretched, so its dE/d ln V is 1.11 eV and its dE/dP is −85.4 meV per GPa."]}, "run_times": {"this_property": ["r²SCAN+rVV10 relaxation in a fixed cell, 9 runs (46 atoms, 72 k-points): from 44 s (1 step) to 3.0 min (10 steps) on 16 vCPUs (Intel Xeon), summing to 15 min.", "r²SCAN+rVV10 single point with band energies, 3 runs (46 atoms, 18 k-points): from 20 s to 26 s (both of those: bands at 53 k-points) on 16 vCPUs (Intel Xeon), summing to 72 s.", "Together these used 4.4 vCPU-hours."]}}